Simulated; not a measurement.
{"formula": "ZnFeO3", "space_group": "P-1", "property": "electric field gradients and quadrupole couplings", "method": {"name": "r²SCAN+U (U = 2.5 eV on Fe)", "program": "dft", "known_error": "In our tests on 74 crystals, none a known magnet or with a U, 83 quadrupole couplings lay typically 10% from the measured ones, but small ones can be far off, and in four salts with nearly degenerate d orbitals Fe's Mössbauer splittings were mostly 1.6 to 3 times too large."}, "notes": ["The gradients are for atoms at rest. Vzz is the tensor's principal value of largest size. A coupling is the size of eQVzz/h, for the isotope's tabulated quadrupole moment Q (Stone, IAEA, INDC(NDS)-0833, 2021). A site's number counts its element's sites in the structure's order.", "The gradients are those of the magnetic state, whose order, uneven filling of the orbitals or slight distortion can give a site a gradient or an asymmetry that the structure's symmetry forbids. Where it makes a site's atoms differ, the largest is given. An NQR line leaves out the hyperfine field of that order, which would split it.", "The remaining notes are on the crystal's structure and ground state.", "In our tests on oxides, the gap in r²SCAN with a U missed measured ones by 0.5 eV on average, and was about as often too wide as too narrow.", "r²SCAN+U can choose the wrong magnetic order, or give one to a crystal that really has none."], "caution": "Some of these results are doubtful; see the notes after them.", "structure": {"cell": {"a": 4.947, "b": 5.004, "c": 5.323, "alpha": 62.48, "beta": 65.92, "gamma": 62.9}, "sites": [["Zn", "2i", 0.1352, 0.1344, 0.0901], ["Fe", "2i", 0.3463, 0.3406, 0.4625], ["O", "2i", 0.0814, 0.4452, 0.2506], ["O", "2i", 0.2653, 0.9627, 0.7319], ["O", "2i", 0.449, 0.7161, 0.2697]], "relaxed_in": "r²SCAN+U (U = 2.5 eV on Fe)", "starting_structure": "a calculated one from the Materials Project"}, "values": {"sites": {"Zn": {"Vzz_1e21_V_per_m2": -2.83, "asymmetry": 0.82, "Vzz_axis": "towards a neighbouring O", "isotope": "67Zn", "quadrupole_coupling_size_MHz": 8.36, "highest_NQR_line_MHz": 2.28}, "Fe": {"Vzz_1e21_V_per_m2": 2.56, "asymmetry": 0.65}, "O1": {"Vzz_1e21_V_per_m2": 6.61, "asymmetry": 0.88, "isotope": "17O", "quadrupole_coupling_size_MHz": 4.09, "highest_NQR_line_MHz": 1.1}, "O2": {"Vzz_1e21_V_per_m2": 5.84, "asymmetry": 0.99, "isotope": "17O", "quadrupole_coupling_size_MHz": 3.61, "highest_NQR_line_MHz": 0.958}, "O3": {"Vzz_1e21_V_per_m2": -6.27, "asymmetry": 0.22, "isotope": "17O", "quadrupole_coupling_size_MHz": 3.88, "highest_NQR_line_MHz": 1.15}}}, "ground_state": {"method": "r²SCAN+U", "program": "dft", "energy_above_hull_meV_per_atom": 107, "magnetic_order": "antiferromagnetic", "kind_of_order_is_decided_in_this_method": false}, "notes_on_the_results": {"notes": ["Where the asymmetry is near 1, Vzz's sign and axis say little.", "The remaining notes are on the crystal's structure and ground state.", "The crystal's relaxation began in space group R-3 with 10 atoms in the primitive cell, and didn't keep that symmetry.", "The magnetic order is undecided, since the states that were compared may fill their orbitals differently.", "Against the structure on which the magnetic orders were first compared, the lowest one's relaxation strains the crystal by up to 4.7% and shifts atoms by up to 0.10 Å.", "The electrons with a U may settle in several states, and this is the lowest that a search found in this cell."]}, "run_times": {"this_property": ["r²SCAN+U single point with electric field gradients (20 atoms, 500 k-points, spin-polarised): 3.3 min on 16 vCPUs (AMD EPYC)."]}}